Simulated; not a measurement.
{"formula": "PbAc2Br2", "space_group": "R-3m", "property": "orbital make-up of the electronic states", "method": {"name": "r²SCAN+rVV10, with Löwdin's projections of the states", "program": "our DFT code", "known_error": "In our tests on 61 crystals, our DFT code and VASP agreed within 0.05 eV on a centre and 1 point on a share nine times in ten, but another choice of orbitals often changes a share by 10 to 60% of itself, and typically moves a centre by 0.1 eV, or by 0.3 for an early metal's d and 0.7 for a metal's p."}, "notes": ["Our DFT code projects the states on free atoms' orbitals, made orthogonal by Löwdin's method, and our own script averages over energy, so counts and shares are approximate.", "A shell's centre is the mean energy of the middle 80% of its filled states, over all its element's atoms, and its marks are the means around their 10% and 90% points. Its count includes its share of the bonds, so a formally empty shell has one too.", "Energies are from the valence-band top, and states are counted down to −12 eV, or −17 for Pb 6s, Pb 6p, Ac 6d and Br 4p. A shell may have gaps between its marks, so its centre is a mean and needn't be a level. Weight in a distant band can pull a mark far out, and the centre too.", "The shares of the highest filled and the lowest empty state are means over any states that are degenerate with them. Those within 0.3 eV can differ, since a flatter band nearby can outweigh that state.", "The rest of the states lies in shells that aren't named, such as most elements' outer s, or in no orbital, as between the atoms. Most metals' empty p shells aren't projected on, so their neighbours' counts and shares take in part of that weight.", "The d shell of Ac is wide enough to take in part of the neighbours' states, so its weight in the filled states can be too high.", "The f shell of Ac is empty in the free atom, so its count is mixed in from other states, and its weight in the filled states depends much on the projection.", "r²SCAN puts the empty f levels of Ac too low, so their share of the lowest empty states can be too high.", "These states are calculated without spin–orbit coupling, which would split Br 4p and Pb 6p, and could mix or swap the make-up of the band edges.", "The remaining notes are on the crystal's structure and ground state.", "The ground state's two gaps alone don't show whether spin–orbit coupling has inverted the bands.", "Without spin–orbit coupling, the gap in r²SCAN+rVV10 of a compound of Pb, Bi or Po can be far wider than the real one, as it is in PbTe and Bi₂Te₃.", "With spin–orbit coupling a gap in r²SCAN+rVV10 is usually too narrow, unless the bands are inverted, so it needn't be nearer the real one than the gap without."], "values": {"filled_shells": {"Pb 6s": {"electrons_per_atom": 1.4, "centre_eV": -7.77, "lower_mark_eV": -8.2, "upper_mark_eV": -7.3}, "Pb 6p": {"electrons_per_atom": 3.1, "centre_eV": -0.85, "lower_mark_eV": -3.6, "upper_mark_eV": -0.2}, "Ac 6d": {"electrons_per_atom": 1.7, "centre_eV": null, "lower_mark_eV": null, "upper_mark_eV": -0.3}, "Ac 5f": {"electrons_per_atom": 0.3, "centre_eV": -2.62, "lower_mark_eV": -6.4, "upper_mark_eV": -0.3}, "Br 4p": {"electrons_per_atom": 5.3, "centre_eV": -4.51, "lower_mark_eV": -5.0, "upper_mark_eV": -4.0}}, "shares_within_0.3_eV_of_the_valence_band_top_percent": {"Pb 6p": 46, "Ac 6d": 41, "Ac 5f": 8, "Br 4p": 3, "the rest": 2}, "shares_within_0.3_eV_of_the_conduction_band_bottom_percent": {"Ac 6d": 87, "Br 4p": 5, "Ac 5f": 3, "Pb 6p": 2, "the rest": 4}, "shares_of_the_highest_filled_state_percent": {"Pb 6p": 45, "Ac 6d": 37, "Ac 5f": 12, "Br 4p": 6, "the rest": 1}, "shares_of_the_lowest_empty_state_percent": {"Ac 6d": 91, "Br 4p": 4, "Ac 5f": 1, "the rest": 4}}, "structure": {"cell": {"a": 4.778, "c": 29.721}, "sites": [["Pb", "3a", 0, 0, 0], ["Ac", "6c", 0, 0, 0.3962], ["Br", "6c", 0, 0, 0.2139]], "relaxed_in": "r²SCAN+rVV10", "starting_structure": "a calculated one from the Alexandria database"}, "ground_state": {"method": "r²SCAN+rVV10", "program": "our DFT code", "energy_above_hull_meV_per_atom": 50, "magnetic_order": "none"}, "notes_on_the_results": {"notes": ["Part of Ac 6d lies far down, among the s bands, which pull its lower mark down to −8.1 eV, and can pull its centre too, which comes out at −2.48 eV, so neither is given as a value."]}, "run_times": {"this_property": ["Our DFT code, r²SCAN+rVV10 single point with density of states (5 atoms, 7×7×7 k-mesh, 14×14×14 k-mesh for the density of states): 17 s on 16 vCPUs (Intel Xeon)."]}}